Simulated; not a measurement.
{"formula": "Ca2Ag4InGa3", "space_group": "P-4m2", "property": "Bader charges", "method": {"name": "r²SCAN, with Bader's analysis of the density", "program": "our DFT code", "known_error": "In our tests on over 100 crystals, our DFT code's and VASP's mean charges of an element differed by 0.01 e in the median, and by about 0.3 e at most, in perchlorates, where our DFT code's match a calculation with all the electrons."}, "notes": ["Sites are numbered by element in the order of the structure's list, and are given only where an element's atoms differ by 0.05 e or more.", "A Bader charge is not an oxidation state: in a salt it's usually smaller, and in an alloy it also counts how the atoms share the space.", "Our own script averages the atoms' charges, and gives any maximum of the density on a bond between two like atoms of a non-metal or metalloid to those atoms.", "Electrons between the atoms, as in an electride, count as an atom's unless the density has a maximum there."], "values": {"mean_charges_e": {"Ca": 1.44, "Ag": -0.67, "In": 0.12, "Ga": -0.11}, "charges_of_unlike_sites_e": {"Ag1": -0.52, "Ag2": -0.52, "Ag3": -0.81}, "mean_basin_volumes_Å3": {"Ca": 15.2, "Ag": 24.4, "In": 23.5, "Ga": 20.7}}, "structure": {"cell": {"a": 4.342, "c": 11.33}, "sites": [["Ca", "2g", 0, 0.5, 0.2405], ["Ag", "1a", 0, 0, 0], ["Ag", "1b", 0.5, 0.5, 0], ["Ag", "2g", 0, 0.5, 0.6486], ["In", "1c", 0.5, 0.5, 0.5], ["Ga", "1d", 0, 0, 0.5], ["Ga", "2g", 0, 0.5, 0.8708]], "relaxed_in": "r²SCAN", "starting_structure": "a calculated one from the Alexandria database"}, "ground_state": {"method": "r²SCAN", "program": "our DFT code", "energy_above_hull_meV_per_atom": 74, "magnetic_order": "none"}, "run_times": {"this_property": ["Our DFT code, r²SCAN single point with Bader charges (10 atoms, 384 k-points): 38 s on 4 vCPUs (AMD EPYC)."]}}